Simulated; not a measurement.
{"step": "Al(C2H5)(EtCp)* → Al(C2H5)* + (EtCp)*", "abbreviations": {"EtCp": "ethylcyclopentadienyl, C7H9"}, "face": "RuAl(110)", "about": "Part of a network of reactions for the thermal atomic layer deposition of RuAl on itself. The slab was cut from the crystal at rev-vdW-DF2's lattice (a = 2.993 Å), and is 6.3 Å thick, with its lowest 50% of atoms held and Al and Ru outermost. In rev-vdW-DF2 its surface energy is 42% above that of the lowest face that was tried, (100), at chemical potentials midway between those of the film's equilibria with its two neighbouring solids. In rev-vdW-DF2's tests of this slab with Cl, CO and an adatom, a finer k-mesh than the energies' moved an energy of adsorption by up to 0.007 eV (0.4%), a wider cell (where the site was the same) by 0.01 eV (0.6%), and more held layers by 0.05 eV (2.7%), where the percentages are of those energies' mean size. The clean slab has no moment in rev-vdW-DF2, but r²SCAN+rVV10 has a magnetic state that is 1 meV an atom lower, which isn't used.", "method": "Plane-wave PAW DFT in our DFT code. rev-vdW-DF2 made the structures and vibrations, from starts that learned potentials proposed, and r²SCAN+rVV10, optB88-vdW and RPBE are single points on those structures. optB88-vdW is close kin to rev-vdW-DF2, so their agreement shows little, and RPBE has no dispersion, so it binds large fragments too weakly. A star marks what is adsorbed. Each fragment is alone in its cell on a clean face, where a film that grows is crowded and rough. Energies are electronic, with no zero-point energy unless they say so. The slab is Al56Ru56, with its lowest 56 atoms held, in a cell of 1.77 nm² by 25 Å, with a dipole correction. Its k-mesh is 2×2 shifted for structures and 3×3 shifted for energies, which are extrapolated from a Gaussian smearing of 0.2 eV. Each energy had a search for lower electronic states. rev-vdW-DF2's also tested for a magnet, and the other methods have spin only where it found one. Wavenumbers are with the slab held still, so by the reduced mass the stretch of a bond to one of its atoms is too low, by up to about half where that atom is much the lighter. Reactants and products are each at their lowest found, and apart, from runs that aren't among those timed here. Atoms count as bonded within 1.22 times the sum of their covalent radii plus 0.1 Å, and hollows of different stacking aren't told apart.", "search": "The learned potential PET-MAD began 32 scans, and refined the lowest, which it also tried at 24 other places. Another learned potential climbed from 32 copies of the lowest tops. DFT tried 4 of the lowest paths, and a lower one may exist. Moves between sites and conformers are taken to be faster than the step. One calculator jumped between all these structures, which is the likely cause of any warning on its trajectory's energy.", "known_errors": ["Against 15 barriers of small molecules on Ru, Rh, Ir and NiAl, derived from measurements (three are those of functionals that match molecular beams, one of them RPBE), the mean absolute error was 0.41 eV (46% of the mean size) in rev-vdW-DF2, 0.50 (55%) in r²SCAN+rVV10, 0.35 (39%) in optB88-vdW and 0.16 (18%) in RPBE. On average rev-vdW-DF2 put the 7 from the gas 0.56 eV (77%) too low, the 5 splittings on the surface 0.29 eV (31%) too low and the 3 recombinations 0.28 eV (22%) too high. In rev-vdW-DF2, 29 differences between them of over 0.2 eV (0.87 on average) were 58% off, and 86% had the right sign. So rev-vdW-DF2 missed our pass mark (0.2 eV and 25%, with differences under 50% off and 85% right in sign). RPBE met it. Trends between faces are barely tested. No measured case had a halogen, a precursor or a large ligand, or was on Mo or a silicide.", "In all 26 whole reactions that were checked against tabulated enthalpies (of metal halides, carbonyls and RuO₄), all four methods put the way from the gaseous precursor to the film too far uphill, by a mean 1.6 to 1.9 eV a molecule (47% to 57% of the mean size). Their spread doesn't show this error, and how it's shared among the steps is unknown.", "A random 162 steps were searched again on PET-MAD alone, about three times as hard and from another seed. In rev-vdW-DF2 its top was over 0.1 eV lower (about 14% of a typical barrier) in 24, and that much higher in 11. Only 10 of the lower ones were converged saddles that lead to the products, and those were at most 0.5 eV lower.", "As a test of the program alone, VASP made r²SCAN+rVV10 single points on the same structures for 1099 steps of smaller fragments without spin. Its barriers differed from our DFT code's by a mean 0.004 eV (0.6% of their mean size), and by at most 0.03."], "outcome": "The top is a saddle that was converged on DFT's forces, with a negative curvature along its mode. DFT relaxations from its two sides gave the structures before and after it. Those could stop at 0.05 eV/Å, so either may be a shelf and no true minimum.", "top_above_the_reactants_eV": {"r²SCAN+rVV10": 0.33, "optB88-vdW": 0.25, "RPBE": 0.2}, "reaction_energy_eV": {"rev-vdW-DF2": -0.42, "r²SCAN+rVV10": -0.55, "optB88-vdW": -0.37, "RPBE": -0.57, "range": "0.20 eV, 42% of their mean size (0.18 eV without RPBE)", "signs": "agree"}, "rates": {"about": "By transition-state theory, at kT/h over the highest in free energy of the top and the two sides, with no tunnelling, diffusion or count of equivalent paths. Where two fragments meet, a constant is per site, and is to be multiplied by both coverages. The adsorbate's atoms vibrate harmonically on a rigid slab, with imaginary modes and those under 50 cm⁻¹ raised to that, which understates the entropy of what is loosely bound.", "°C": [200, 300, 400], "forward": {"rev-vdW-DF2_zero_point_change_to_the_top_eV": 0.0, "rev-vdW-DF2_prefactor_over_the_top_at_300_°C_per_s": "1.9e+13", "log10_rate_constant_per_s": {"rev-vdW-DF2": [10.4, 11.0, 11.3], "r²SCAN+rVV10": [9.7, 10.4, 10.8], "optB88-vdW": [10.6, 11.1, 11.5], "RPBE": [11.1, 11.5, 11.8], "range": [1.4, 1.1, 1.0], "range_without_RPBE": [0.9, 0.7, 0.7]}}, "backward": {"rev-vdW-DF2_zero_point_change_to_the_top_eV": -0.01, "rev-vdW-DF2_prefactor_over_the_top_at_300_°C_per_s": "6.0e+12", "log10_rate_constant_per_s": {"rev-vdW-DF2": [5.6, 6.9, 7.8], "r²SCAN+rVV10": [3.5, 5.1, 6.3], "optB88-vdW": [6.3, 7.5, 8.3], "RPBE": [4.7, 6.1, 7.1], "range": [2.8, 2.4, 2.0], "range_without_RPBE": [2.8, 2.4, 2.0]}}}, "in_rev-vdW-DF2": {"apart": {"Al(C2H5)(EtCp)*": "Al to 2 Al and 2 Ru; C to 1 Ru (×4); C to 1 Al", "Al(C2H5)*": "Al to 2 Al and 2 Ru", "(EtCp)*": "C to 1 Ru (×3); C to 1 Al and 1 Ru (×2)"}, "along_the_path": {"before": {"eV_against_the_top_on_the_structures_mesh": -0.05, "parting_Al1–C17_Å": 2.27, "bonded": "Al to 2 Al and 2 Ru; C to 1 Ru (×4); C to 1 Al"}, "top": {"eV_against_the_top_on_the_structures_mesh": 0.0, "parting_Al1–C17_Å": 2.69, "bonded": "Al to 2 Al and 2 Ru; C to 1 Ru (×4); C to 1 Al"}, "after": {"eV_against_the_top_on_the_structures_mesh": -0.61, "parting_Al1–C17_Å": 3.46, "bonded": "Al to 2 Al and 2 Ru; C to 1 Ru (×3); C to 1 Al and 1 Ru (×2)"}}, "at_the_top": {"bonds_to_the_slab_Å": {"Al1–Ru(s)": [2.48, 2.48], "Al1–Al(s)": [2.69, 2.88], "C16–Ru(s)": [2.26], "C17–Al(s)": [2.28], "C19–Ru(s)": [2.27], "C21–Ru(s)": [2.22], "C23–Ru(s)": [2.26]}, "own_bonds_Å": {"Al1–C2": 1.98, "C2–C5": 1.54, "C9–C13": 1.52, "C13–C16": 1.52, "C16–C17": 1.5, "C17–C19": 1.49, "C19–C21": 1.43, "C16–C23": 1.44, "C21–C23": 1.49}, "bader_charge_e": 0.17, "bader_charges_e": {"Al1": 1.76, "C2": -0.66, "C5": 0.03, "C9": 0.02, "C13": 0.06, "C16": -0.1, "C17": -0.46, "C19": -0.14, "C21": -0.16, "C23": -0.2}, "work_function_eV": {"clean": 4.91, "with_it": 4.45}, "d_band_centre_of_the_bonded_atoms_when_clean_eV": -0.83, "largest_move_of_a_slab_atom_Å": 0.15, "wavenumbers_cm-1": "104i 38 55 59 96 100 108 128 144 147 205 209 223 233 245 286 308 338 405 508 551 575 594 624 715 732 745 773 808 868 891 907 928 938 944 957 975 1028 1032 1043 1104 1153 1166 1206 1211 1251 1269 1297 1325 1354 1365 1365 1391 1407 1424 1440 1444 1452 2868 2903 2910 2924 2938 2948 2954 2974 2978 2988 3010 3042 3069 3088", "structure_Å": "Al1 0.00 0.00 1.86; C2 -0.50 0.30 3.75; H3 0.38 0.54 4.37; H4 -1.11 1.23 3.73; C5 -1.32 -0.84 4.38; H6 -2.21 -1.07 3.78; H7 -1.66 -0.59 5.39; H8 -0.73 -1.77 4.45; C9 3.63 0.06 3.41; H10 2.60 0.18 3.79; H11 3.70 0.65 2.49; H12 4.31 0.51 4.15; C13 3.99 -1.41 3.21; H14 5.04 -1.50 2.87; H15 3.94 -1.91 4.20; C16 3.11 -2.23 2.28; C17 1.62 -2.10 2.32; H18 1.23 -1.51 3.16; C19 1.06 -3.48 2.19; H20 0.10 -3.72 2.64; C21 2.14 -4.41 2.10; H22 2.10 -5.41 2.55; C23 3.41 -3.63 2.09; H24 4.32 -4.06 2.51; Al(s) 1.19 -1.67 0.12; Al(s) -1.24 1.78 -0.03; Ru(s) 1.25 1.01 -0.03; Ru(s) -1.35 -0.84 -0.05; Ru(s) 3.69 -2.56 0.11; Ru(s) 1.21 -4.32 0.08"}}, "notes": ["Whatever has over nine atoms other than H is in a wider cell than the rest. Each energy is taken against its own cell's clean slab."], "doubts": ["Some of these results are doubtful; see the notes after them."], "notes_on_the_results": {"doubts": ["Al(C2H5)(EtCp)* has a ring that lies on the slab, and holds its Al by only one carbon, so it's well on the way to splitting."]}, "run_times": ["a search for a fragment's poses with the learned potential PET-MAD (136 atoms): 2,208 s on 16 vCPUs (Intel Xeon).", "a search for a step's saddles with the learned potential PET-MAD (136 atoms): 1,283 s on 16 vCPUs (Intel Xeon).", "rev-vdW-DF2 search for a saddle and its ends in our DFT code, with the learned potential PET-MAD choosing the steps, 2 runs (136 atoms): 867 to 1,499 s each on 16 vCPUs (AMD EPYC).", "rev-vdW-DF2 relaxation of a slab in our DFT code (112 atoms): 59 s on 16 vCPUs (Intel Xeon).", "rev-vdW-DF2 single point on a slab in our DFT code, with a search for lower electronic states, 3 runs (112 to 136 atoms): 43 to 1,091 s each on 16 vCPUs (AMD EPYC, Intel Xeon).", "r²SCAN+rVV10 single point on a slab in our DFT code, with a search for lower electronic states, 2 runs (112 to 136 atoms): 177 to 257 s each on 16 vCPUs (AMD EPYC).", "optB88-vdW single point on a slab in our DFT code, with a search for lower electronic states, 2 runs (112 to 136 atoms): 72 to 302 s each on 16 vCPUs (AMD EPYC, Intel Xeon).", "RPBE single point on a slab in our DFT code, with a search for lower electronic states, 2 runs (112 to 136 atoms): 69 to 77 s each on 16 vCPUs (AMD EPYC).", "searches for saddles and their ends with a learned potential, and not DFT (136 atoms): 39 s on one shared H100.", "rev-vdW-DF2 force constants of an adsorbate by finite differences in our DFT code, 4 runs (136 atoms): 962 to 2,840 s each on 16 vCPUs (AMD EPYC, Intel Xeon)."]}